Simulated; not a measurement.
{"material": "amorphous Si₃₃Al₂₈Mg₂₃B₁₆ oxynitride with 47% N", "nominal_atomic_percent": {"Al": 12.42, "B": 7.1, "Mg": 10.2, "N": 26.16, "O": 29.5, "Si": 14.63}, "how_its_cells_were_made": "The learned potential PET-MAD-S 1.6 cooled 6 melts of about 99 atoms (starting temperature 3700 to 4200 K) at 100 to 110 K/ps, with its pressure corrected to DFT's, to 45% of their starting temperature, and then to 300 K in a few ps. VASP, in r²SCAN+rVV10 without spin, then relaxed each glass's atoms and volume at 0 K. Springs kept the hot anions from pairing. So fast a quench leaves more disorder than a real glass has, and the composition may really crystallise or unmix.", "caution": "Some of these results are doubtful; see the notes after them.", "cell": "Number 5 of 6. One cell's values scatter about the glass's.", "atoms_in_the_cell": {"Al": 13, "B": 7, "Mg": 10, "N": 26, "O": 29, "Si": 14}, "structure": {"method": "A learned potential's quench, last relaxed in r²SCAN+rVV10 by our DFT code.", "cubic_cell_side_angstrom": 10.305, "positions_angstrom": {"Al": [[7.85, 7.38, 8.46], [3.95, 9.63, 3.51], [1.19, 9.39, 1.95], [4.28, 6.28, 3.97], [7.64, 5.17, 3.97], [0.85, 3.06, 10.0], [9.75, 0.02, 4.88], [9.68, 3.04, 4.97], [3.15, 7.18, 1.54], [2.71, 0.54, 5.75], [10.0, 7.11, 2.44], [5.37, 6.94, 0.22], [4.08, 10.11, 0.82]], "B": [[0.29, 1.52, 7.35], [0.99, 9.51, 7.1], [6.69, 9.68, 2.21], [5.74, 3.8, 8.68], [5.21, 4.14, 4.72], [7.29, 7.47, 2.5], [7.53, 3.19, 1.99]], "Mg": [[2.74, 3.22, 3.47], [1.22, 8.28, 4.61], [4.9, 0.03, 8.16], [9.47, 0.91, 2.24], [3.29, 2.53, 8.66], [5.7, 6.1, 7.26], [9.65, 4.5, 7.34], [0.63, 6.83, 7.37], [5.27, 1.88, 2.95], [10.26, 6.32, 10.05]], "N": [[0.08, 9.45, 3.36], [3.6, 1.39, 4.32], [5.36, 10.2, 2.34], [5.1, 3.46, 9.78], [1.88, 6.73, 9.05], [1.06, 1.8, 8.67], [5.92, 2.84, 4.98], [8.35, 4.3, 5.49], [0.23, 10.14, 0.47], [2.46, 3.87, 0.04], [3.84, 8.33, 0.09], [4.17, 5.77, 0.93], [5.79, 5.25, 4.1], [8.33, 4.01, 2.65], [4.08, 6.55, 5.89], [0.6, 3.88, 3.74], [7.73, 10.14, 1.18], [0.93, 0.48, 6.31], [1.4, 5.42, 6.04], [1.65, 9.36, 8.42], [6.35, 4.17, 7.52], [6.76, 2.28, 1.49], [3.29, 4.58, 7.9], [3.93, 1.39, 7.0], [3.85, 3.93, 5.3], [3.0, 9.11, 5.14]], "O": [[0.33, 6.65, 4.02], [0.48, 8.43, 6.43], [6.28, 6.8, 9.04], [9.31, 7.76, 0.93], [2.88, 0.73, 10.12], [4.04, 7.75, 3.04], [8.23, 6.67, 3.16], [5.43, 0.43, 10.02], [9.47, 0.61, 7.78], [7.24, 7.5, 6.78], [4.01, 8.47, 7.74], [0.52, 4.54, 9.01], [2.81, 9.99, 2.17], [8.45, 8.87, 9.15], [7.15, 8.7, 3.07], [10.25, 2.77, 1.23], [7.62, 1.55, 9.31], [6.62, 7.12, 1.41], [7.64, 1.97, 6.72], [2.68, 5.5, 3.55], [9.23, 6.32, 8.29], [5.51, 8.92, 5.57], [6.78, 10.03, 7.51], [4.09, 3.18, 2.08], [1.45, 7.63, 1.77], [10.28, 5.46, 1.54], [8.25, 9.63, 5.43], [9.34, 1.57, 4.12], [10.26, 2.73, 6.63]], "Si": [[4.05, 4.09, 0.71], [6.8, 1.06, 0.32], [4.06, 8.23, 6.07], [2.23, 5.04, 9.09], [9.01, 9.24, 0.3], [10.0, 4.04, 2.26], [3.07, 5.12, 6.35], [4.36, 2.26, 5.61], [1.38, 0.35, 9.52], [2.82, 8.16, 8.99], [7.03, 9.0, 6.19], [1.24, 5.37, 4.36], [7.93, 0.9, 7.86], [7.08, 3.37, 6.2]]}}, "density": {"method": "The volume that VASP's r²SCAN+rVV10 gave after the learned potential's quench.", "known_error": "It was 4% from the measured density (root mean square) in 45 oxide glasses and dense films.", "g_per_cm3": 2.87}, "thermal_conductivity": {"method": "Calculated by the harmonic theory of Allen and Feldman, in r²SCAN+rVV10 without spin, by our plane-wave PAW DFT code. That relaxed the cell's atoms again at its volume, to 0.003 eV/Å, and found its force constants by perturbation theory, at 500 eV and Γ. They were interpolated to 4×4×4 wavevectors, with the long-ranged forces of the Born charges. A mode's diffusivity sums its couplings to the others by the heat flux, and we gave that sum's delta function a Gaussian's standard deviation of 1.6 meV, which is four spacings of the lower half of the modes. The modes have Bose–Einstein statistics, and the structure is frozen at every temperature. Anharmonicity, the long free paths of sound waves, any electrons' heat and a film's interfaces are left out.", "known_error": "It usually reads low, and it failed its check on films. For about 55 bulk oxide glasses at room temperature, it gave a median 0.8 of the measured value, and 0.65 to 1.1 for eight in ten. About a quarter of those were measured as diffusivities, which we multiplied by our own heat capacities. For 19 oxide and nitride films the median was 0.8 too, but that range was 0.5 to 1.6, and it predicted the changes between one laboratory's films no better than assuming none. In–Zn and In–Ga–Zn oxides read 0.45 to 0.75, and no oxide of Hf or Zr could be checked. Other temperatures are nearly unchecked, and the cold values can be much lower still, as Si₃N₄'s was at 100 K.", "cautions": ["Some of these results are doubtful; see the notes after them."], "at_300_k_w_per_m_k": 1.22, "along_x_y_and_z_at_300_k_w_per_m_k": [1.23, 1.19, 1.24], "by_temperature_w_per_m_k": {"100 K": 0.498, "150 K": 0.77, "200 K": 0.971, "250 K": 1.12, "300 K": 1.22, "400 K": 1.36, "500 K": 1.44, "600 K": 1.49}, "notes_on_the_results": {"cautions": ["In this cell, halving or doubling the Gaussian changes the value at 100 K by 10%."]}}, "dielectric_response": {"method": "Perturbation theory in r²SCAN+rVV10 by our DFT code, on a shifted 2×2×2 mesh, with the ions' part from the harmonic modes at Γ. One soft mode can dominate that part in a cell.", "known_error": "These weren't themselves checked against measurements. In 356 oxide cells both constants were a median 2% above those of a method in VASP, whose static constant erred by about 25% against measured oxides. That one was 1.6 to 1.8 times too high for five of nine films with much La or Zr, and only 0.4 to 0.6 of the four highest measured constants, those of Nb₂O₅, SrTa₂O₆, LaLuO₃ and a bismuth borate.", "electronic_dielectric_constant": 3.28, "static_dielectric_constant": 8.55, "mean_born_charges_e": {"Al": 2.74, "B": 1.93, "Mg": 2.04, "N": -2.23, "O": -1.92, "Si": 3.15}}, "notes_on_the_results": {"caution": ["In this cell, as last relaxed in r²SCAN+rVV10 by our DFT code, boron has only two neighbours within 2 Å at 2 of 7 sites. The learned potential's fast quench often leaves such atoms, which a real glass needn't have. In r²SCAN+rVV10, cells with them typically have a harmonic mode at 1,800 to 2,100 cm⁻¹, which cells without them lack."]}, "run_times": ["r²SCAN+rVV10 relaxation, perturbation theory with a field and Allen–Feldman sums in our DFT code (99 atoms): 407 s on 16 vCPUs (AMD EPYC)."]}